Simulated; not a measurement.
{"formula": "K2HgAuCl6", "space_group": "C2/m", "property": "band gap", "method": {"name": "HSE06, without phonons or spin–orbit coupling, but for the values that name the coupling", "program": "dft", "known_error": "We have no test on such magnets, and in our tests on 44 magnetic insulators of 3d metals HSE06 missed the measured gap by 0.7 eV on average."}, "notes": ["Whether the gap is direct is judged in the zone of the magnetic cell, which is twice as large as the crystal's primitive cell and folds its bands.", "That is with the moments along c, and is only an estimate, since a magnet's band edges may be other states in the two methods.", "The remaining notes are on the crystal's structure and ground state.", "r²SCAN+rVV10 can choose the wrong magnetic order, or give one to a crystal that really has none."], "structure": {"cell": {"a": 11.238, "b": 6.966, "c": 7.935, "beta": 116.61}, "sites": [["K", "4i", 0.2111, 0, 0.6989], ["Hg", "2a", 0, 0, 0], ["Au", "2d", 0, 0.5, 0.5], ["Cl", "4i", 0.2314, 0, 0.1065], ["Cl", "8j", 0.0567, 0.2536, 0.3314]], "relaxed_in": "r²SCAN+rVV10", "starting_structure": "a calculated one from the Alexandria database"}, "values": {"band_gap_eV": 1.53, "gap_type": "indirect", "least_direct_gap_eV": 1.56, "band_gap_with_spin_orbit_eV": 1.51, "sizes_of_the_largest_moments_within_atomic_spheres_μB": {"Au": 0.44}}, "ground_state": {"method": "r²SCAN+rVV10", "program": "dft", "energy_above_hull_meV_per_atom": 42, "band_gap_eV": 0.66, "band_gap_with_spin_orbit_eV": 0.64, "magnetic_order": "antiferromagnetic"}, "notes_on_the_results": {"notes": ["The gap with spin–orbit coupling is HSE06's, less the 0.02 eV that the coupling takes from the gap in r²SCAN+rVV10 on this structure."]}, "run_times": {"this_property": ["HSE06 single point with band energies (20 atoms, 18 k-points, bands at 9 k-points, spin-polarised): 60 s on 32 vCPUs (Intel Xeon)."]}}